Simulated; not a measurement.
{"formula": "SrMo2(PO4)3", "space_group": "R-3c", "property": "relaxed structure and formation energy", "method": {"name": "r²SCAN", "program": "dft", "known_error": "On oxides and halides in our tests, it missed measured formation enthalpies by 0.07 eV per atom and volumes by 1% on average."}, "notes": ["A learned potential took the relaxation's first steps, and DFT finished it. No distortion of lower symmetry was looked for, except any that an order of spins or orbitals brings, so the crystal may be unstable against one.", "The hull is built from a list of measured and predicted phases of these elements, in the same method. Most of those were relaxed by a learned potential and then loosely by DFT, which in a few left the potential's cell as it was.", "In our tests the cohesive energies of 22 transition metals missed by 0.4 eV per atom on average, and a compound carries its elements' errors in proportion.", "The states at the Fermi level are averaged over about 0.1 eV.", "A label such as O1 counts that element's sites, in the structure's order.", "Our list of phases has no other structure of this formula, so none was compared.", "Without a U, r²SCAN can turn an insulating oxide or halide with moments into a metal.", "r²SCAN can give a metal moments that are too large, or that the real one lacks, and can choose the wrong order."], "caution": "Some of these results are doubtful; see the notes after them.", "structure": {"cell": {"a": 8.702, "c": 22.944}, "sites": [["Sr", "6b", 0, 0, 0], ["Mo", "12c", 0, 0, 0.1472], ["P", "18e", 0.2891, 0, 0.25], ["O", "36f", 0.0232, 0.1913, 0.9118], ["O", "36f", 0.027, 0.2085, 0.1946]], "relaxed_in": "r²SCAN", "before_relaxation": {"source": "a calculated one from the Materials Cloud three-dimensional crystals database, as copied in the data set Massive Atomic Diversity", "space_group": "R-3c", "cell": {"a": 8.71, "c": 22.808}, "sites": [["Sr", "6b", 0, 0, 0], ["Mo", "12c", 0, 0, 0.1463], ["P", "18e", 0.2877, 0, 0.25], ["O", "36f", 0.0242, 0.1911, 0.9125], ["O", "36f", 0.0258, 0.2064, 0.1938]]}}, "values": {"formation_energy_eV_per_atom": -2.43, "energy_above_hull_meV_per_atom": 10, "cohesive_energy_eV_per_atom": 5.61, "band_gap_eV": 0.0, "states_at_fermi_level_per_eV_per_atom": 0.32, "unenhanced_sommerfeld_coefficient_mJ_per_K2_per_mol_of_atoms": 0.75, "density_g_per_cm3": 3.74, "volume_Å3_per_atom": 13.93, "magnetic_order": "ferromagnetic", "kind_of_order_is_decided_in_this_method": false, "net_moment_μB_per_formula_unit": 5.0, "dimensions_of_bonding": 3, "is_polar": false, "nearest_neighbours_Å": {"P–O": 1.52, "Mo–O": 2.03, "Sr–O": 2.56}, "neighbours": {"Sr": "6 O at 2.56 Å", "Mo": "6 O (3 at 2.03 and 3 at 2.08 Å) [MoO₆ octahedron, angles 82 to 94°]", "P": "4 O (2 at 1.52 and 2 at 1.54 Å)", "O1": "1 P at 1.54 Å, 1 Mo at 2.08 Å (P–O–Mo 143°) and 1 Sr at 2.56 Å", "O2": "1 P at 1.52 Å and 1 Mo at 2.03 Å (P–O–Mo 152°)"}, "shortest_distances_of_other_pairs_Å": {"Sr–Mo": 3.38}, "lowest_mixture_of_other_formulas": [{"formula": "Mo2O(PO4)(P2O7)", "space_group": "Pbcm", "share_of_atoms": 0.573, "formation_energy_eV_per_atom": -2.248, "structure_is_from": "the Materials Project"}, {"formula": "Sr2P2O7", "space_group": "Pnma", "share_of_atoms": 0.306, "formation_energy_eV_per_atom": -3.023, "structure_is_from": "the Materials Project"}, {"formula": "MoO2", "space_group": "P2_1/c", "share_of_atoms": 0.101, "formation_energy_eV_per_atom": -2.11, "structure_is_from": "the Materials Project"}, {"formula": "MoP", "space_group": "P-6m2", "share_of_atoms": 0.02, "formation_energy_eV_per_atom": -0.709, "structure_is_from": "the Materials Project"}], "energy_above_that_mixture_meV_per_atom": 10}, "notes_on_the_results": {"notes": ["The formation energy is relative to fcc Sr (ferromagnetic in r²SCAN, unlike the real metal; the moments lower it by about 8 meV per atom), bcc Mo, black P (measured enthalpies start from red P or else from white P, which lies higher) and O₂ molecules.", "The magnetic order is undecided, since the lowest states are too close to rank with confidence.", "A distortion to a lower symmetry strains the crystal by up to 0.4% and shifts atoms by up to 0.04 Å, which is averaged out in the structure that is given.", "Its Fermi level lies about 0.2 eV below a gap of about 1.6 eV, with 2 holes between them for every 36 atoms."]}, "run_times": {"relaxation_and_ground_state": ["The learned potential PET-MAD, first guess at the structure, which DFT may not use (36 atoms): 22 s on 4 vCPUs (AMD EPYC).", "r²SCAN single point (36 atoms, 25 k-points, spin-polarised): 1.9 min on 4 vCPUs (Intel Xeon).", "r²SCAN single point, 28 runs: from 12 s (36 atoms, 4×4×4 k-mesh, light settings) to 10 min (72 atoms, 90 k-points, spin-polarised) on 16 vCPUs, summing to 48 min.", "r²SCAN relaxation, 7 runs (spin-polarised): from 1.8 min (36 atoms, 180 k-points, 2 steps) to 16 min (72 atoms, 48 k-points, 11 steps) on 16 vCPUs, summing to 56 min.", "r²SCAN single point with band energies, 2 runs (36 atoms, 180 k-points, spin-polarised): 1.7 min (bands at 141 k-points) and 2.6 min (bands at 15 k-points) on 16 vCPUs.", "Together these used 29 vCPU-hours."]}}